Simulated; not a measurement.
{"formula": "BaCuRuO5", "space_group": "C2/c", "property": "relaxed structure and formation energy", "method": {"name": "r²SCAN+U (U = 3 eV on Cu)", "program": "dft", "known_error": "On oxides, oxysalts and halides of mono- and divalent Cu in our tests, each left out of the fit of its elements' energies, it missed measured formation enthalpies by 0.02 eV per atom on average. Its competing phases and elements may have used any of our builds. Put on one zero, their energies agreed within 0.13 meV per atom in nine of ten, but about one magnetic run in fifty ended in another state."}, "notes": ["A learned potential took the relaxation's first steps, and DFT finished it. No distortion of lower symmetry was looked for, except any that an order of spins or orbitals brings, so the crystal may be unstable against one.", "The hull is built from a list of measured and predicted phases of these elements, in the same method. Most of those were relaxed by a learned potential and then loosely by DFT, which in a few left the potential's cell as it was.", "The energies of the metals with a U, and of O₂, F₂ and Cl₂, each have a shift that is fitted to measured formation enthalpies.", "The states at the Fermi level are averaged over about 0.1 eV.", "A label such as O1 counts that element's sites, in the structure's order.", "The formation energy is relative to bcc Ba, Cu's fitted energy, hcp Ru and O₂'s fitted energy.", "Our list of phases has no other structure of this formula, so none was compared.", "The calculation leaves out spin–orbit coupling, which is strong on Ru, and can change or remove the moments, and with them the order and any gap.", "r²SCAN+U can choose the wrong magnetic order, or give one to a crystal that really has none."], "caution": "Some of these results are doubtful; see the notes after them.", "values": {"formation_energy_eV_per_atom": -1.515, "energy_above_hull_meV_per_atom": 120, "band_gap_eV": 0.0, "states_at_fermi_level_per_eV_per_atom": 0.32, "unenhanced_sommerfeld_coefficient_mJ_per_K2_per_mol_of_atoms": 0.74, "density_g_per_cm3": 5.91, "volume_Å3_per_atom": 13.42, "magnetic_order": "antiferromagnetic", "kind_of_order_is_decided_in_this_method": false, "net_moment_μB_per_formula_unit": 0.0, "dimensions_of_bonding": 3, "is_polar": false, "nearest_neighbours_Å": {"Cu–O": 1.87, "Ru–O": 1.9, "Ba–O": 2.63}, "neighbours": {"Ba": "9 O (7 at 2.63 to 2.77 and 2 at 3.11 Å)", "Cu": "4 O (2 at 1.87 and 2 at 2.02 Å) [CuO₄ tetrahedron, angles 100 to 125°]", "Ru": "6 O (2 at 1.90, 2 at 1.91 and 2 at 1.92 Å) [RuO₆ octahedron]", "O1": "2 Ru at 1.91 Å (146° apart) and 1 Ba at 2.66 Å", "O2": "1 Cu at 1.87 Å, 1 Ru at 1.90 Å (Cu–O–Ru 135°) and 2 Ba at 2.63 and 2.77 Å", "O3": "1 Ru at 1.92 Å, 1 Cu at 2.02 Å (Ru–O–Cu 138°) and 2 Ba at 2.63 and 3.11 Å"}, "shortest_distances_of_other_pairs_Å": {"Ba–Cu": 3.33, "Cu–Ru": 3.48, "Ba–Ru": 3.56, "Ru–Ru": 3.65}, "lowest_mixture_of_other_formulas": [{"formula": "BaRuO4", "space_group": "P2_1/c", "share_of_atoms": 0.75, "formation_energy_eV_per_atom": -1.91, "structure_is_from": "Alexandria"}, {"formula": "CuO", "space_group": "C2/c", "share_of_atoms": 0.25, "formation_energy_eV_per_atom": -0.813, "structure_is_from": "the Materials Project"}], "energy_above_that_mixture_meV_per_atom": 120}, "structure": {"cell": {"a": 6.476, "b": 9.521, "c": 7.297, "beta": 107.35}, "sites": [["Ba", "4e", 0, 0.3382, 0.25], ["Cu", "4e", 0, 0.6882, 0.25], ["Ru", "4a", 0, 0, 0], ["O", "4e", 0, 0.0586, 0.25], ["O", "8f", 0.0811, 0.1857, 0.5868], ["O", "8f", 0.2035, 0.4426, 0.9382]], "relaxed_in": "r²SCAN+U (U = 3 eV on Cu)", "before_relaxation": {"source": "a calculated one from the Alexandria database", "space_group": "C2/c", "cell": {"a": 6.885, "b": 9.562, "c": 7.394, "beta": 111.49}, "sites": [["Ba", "4e", 0, 0.3365, 0.25], ["Cu", "4e", 0, 0.6912, 0.25], ["Ru", "4a", 0, 0, 0], ["O", "4e", 0, 0.0548, 0.25], ["O", "8f", 0.0906, 0.1864, 0.5935], ["O", "8f", 0.2126, 0.4366, 0.9218]]}}, "notes_on_the_results": {"notes": ["Through its 9 O, Ba shares edges with 4 Ba, 3 Cu and 4 Ru, and corners with 2 Cu and 2 Ru. Through its 4 O, Cu shares edges with 3 Ba, and corners with 2 Ba and 4 Ru. Through its 6 O, Ru shares edges with 4 Ba, and corners with 2 Ba, 4 Cu and 2 Ru (Ru–O–Ru 146°).", "The magnetic order is undecided, since the lowest states are too close to rank with confidence.", "Occupations of the d shells' natural orbitals, out of 1 for each spin, with U = 3 eV on Cu: Cu, majority 0.99 × 3, 0.98 × 2 and minority 0.99, 0.98, 0.97 × 2, 0.48.", "The electrons with a U may settle in several states, and this is the lowest that a search found in this cell.", "The crystal comes out as a metal with its U, which suits insulators: a U favours moments, and an order of charges or orbitals that would open a gap can be missed."]}, "run_times": {"relaxation_and_ground_state": ["The learned potential PET-MAD, first guess at the structure, which DFT may not use (16 atoms): 11 s on 4 vCPUs (Intel Xeon).", "r²SCAN+U single point, 5 runs: from 16 s (16 atoms, 128 k-points, light settings) to 28 s (16 atoms, 48 k-points, spin-polarised) on 4 vCPUs (AMD EPYC), summing to 1.7 min.", "r²SCAN+U single point, 21 runs (spin-polarised): from 10 s (16 atoms, 128 k-points, light settings) to 60 s (32 atoms, 216 k-points) on 16 vCPUs (AMD EPYC), summing to 8.1 min.", "r²SCAN+U search for the lowest filling of the orbitals, 2 runs (spin-polarised, light settings): 36 s (32 atoms, 6 k-points) and 4.0 min (16 atoms, 18 k-points) on 4 vCPUs (AMD EPYC).", "r²SCAN+U relaxation, 7 runs: from 22 s (16 atoms, 192 k-points, spin-polarised, 4 steps) to 3.5 min (32 atoms, 90 k-points, spin-polarised, 18 steps) on 16 vCPUs (AMD EPYC), summing to 7.4 min.", "r²SCAN+U single point with band energies (32 atoms, 216 k-points, bands at 174 k-points, spin-polarised): 2.4 min on 16 vCPUs (AMD EPYC).", "Together these used 5.2 vCPU-hours."]}}